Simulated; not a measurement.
{"formula": "Fe4N", "space_group": "Pm-3m", "property": "surface energy and work function", "of": {"face": "(1 1 1)", "termination": "half a plane of N, with 4 Fe at 1.09 Å beneath it as cut"}, "method": {"name": "r²SCAN on a slab", "program": "dft", "known_error": "In our r²SCAN tests on four faces of Fe and Ni, work functions were 0.25 to 1.0 eV too low, and Fe's mean surface energy matched measurement; other magnets' are untested."}, "notes": ["The slab was started in the crystal's magnetic order, and no other was tried at the face.", "The surface stress is rough: in our test on one face of a metal, it went from 0.8 to 1.9 N/m with the mesh and the thickness.", "The moments are sizes, for each element's outermost atoms, however deep those lie. Each is within a sphere whose radius is about 0.4 of its atom's shortest bond, so a change in that bond at the face changes the value by that alone.", "The cut leaves half of one plane on each side, and a face that ends in a whole plane can have very different values.", "The cut breaks 48.2 Fe–Fe (2.68 Å) and 12.1 Fe–N (1.90 Å) bonds per nm², for the two new faces together.", "The slab is bare and stoichiometric. A learned potential (PET-OMat) chose its cut and starting positions, from which r²SCAN relaxed it. A reconstruction may have been missed, and no other thickness was tried.", "The remaining notes are on the crystal's structure and ground state.", "r²SCAN can give a metal moments that are too large, or that the real one lacks, and can choose the wrong order."], "values": {"surface_energy_J_per_m2": 2.11, "work_function_eV": 5.12, "tensile_surface_stress_averaged_over_directions_N_per_m": 1.5, "outer_atoms_move_out_from_slab_middle_A": {"N": -0.01}, "moment_within_spheres_of_topmost_atoms_μB": {"Fe": {"least": 2.54, "greatest": 3.12}}, "their_moment_within_spheres_in_the_crystal_μB": {"Fe": {"least": 2.52, "greatest": 3.12}}}, "structure": {"cell": {"a": 3.791}, "sites": [["Fe", "1a", 0, 0, 0], ["Fe", "3c", 0, 0.5, 0.5], ["N", "1b", 0.5, 0.5, 0.5]], "relaxed_in": "r²SCAN", "starting_structure": "a calculated one from the Materials Project", "slab": {"atoms": 50, "thickness_A": 10.9, "surface_cell": {"a": 5.36, "b": 9.29, "gamma": 90.0}}}, "ground_state": {"method": "r²SCAN", "program": "dft", "energy_above_hull_meV_per_atom": 21, "magnetic_order": "ferromagnetic"}, "notes_on_the_results": {"notes": ["Another cut of this face gives 2.15 J/m², as the mean of its two sides."]}, "run_times": {"this_property": ["The learned potential PET-OMat, first guess at the structure, which DFT may not use (5 atoms): 7 s on 4 vCPUs (AMD EPYC).", "The learned potential PET-OMat, screening and relaxations of candidate slabs, 3 runs (at most 96 atoms): from 27 s (1 face) to 2.0 min (7 faces) on 16 vCPUs, summing to 3.1 min.", "r²SCAN relaxation in a fixed cell, 5 runs (spin-polarised, cell with vacuum): from 17 s (15 atoms, 100 k-points, 5 steps) to 2.1 min (50 atoms, 28 k-points, 8 steps) on 16 vCPUs (AMD EPYC), summing to 5.3 min.", "r²SCAN single point, 7 runs (spin-polarised): from 25 s (15 atoms, 225 k-points, cell with vacuum) to 2.6 min (50 atoms, 66 k-points, cell with vacuum) on 16 vCPUs (AMD EPYC), summing to 8.9 min.", "r²SCAN single point, 3 runs (5 atoms, spin-polarised): from 32 s (4,050 k-points) to 75 s (4,125 k-points) on 4 vCPUs (AMD EPYC), summing to 3.0 min.", "Together these used 4.8 vCPU-hours.", "These runs were for 5 cuts of its faces together."]}}